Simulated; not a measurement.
{"formula": "RbRh3S5", "space_group": "C2/m", "property": "relaxed structure and formation energy", "method": {"name": "r²SCAN", "program": "dft", "known_error": "On compounds other than oxides and halides in our tests, it missed measured formation enthalpies by 0.06 eV per atom and volumes by 1.6% on average. Its competing phases and elements may have used any of our builds. Put on one zero, their energies agreed within 0.13 meV per atom in nine of ten, but about one magnetic run in fifty ended in another state."}, "notes": ["A learned potential took the relaxation's first steps, and DFT finished it. No distortion of lower symmetry was looked for, except any that an order of spins or orbitals brings, so the crystal may be unstable against one.", "The hull is built from a list of measured and predicted phases of these elements, in the same method. Most of those were relaxed by a learned potential and then loosely by DFT, which in a few left the potential's cell as it was.", "In our tests the cohesive energies of 22 transition metals missed by 0.4 eV per atom on average, and a compound carries its elements' errors in proportion.", "A label such as Rh1 counts that element's sites, in the structure's order.", "The formation energy is relative to bcc Rb, fcc Rh and orthorhombic S₈.", "Our list of phases has no other structure of this formula, so none was compared."], "caution": "Some of these results are doubtful; see the notes after them.", "structure": {"cell": {"a": 19.154, "b": 3.554, "c": 12.262, "beta": 123.3}, "sites": [["Rb", "4i", 0.2471, 0, 0.3301], ["Rh", "2a", 0, 0, 0], ["Rh", "2c", 0, 0, 0.5], ["Rh", "4i", 0.3383, 0, 0.1141], ["Rh", "4i", 0.4812, 0, 0.7286], ["S", "4i", 0.0701, 0, 0.8888], ["S", "4i", 0.0898, 0, 0.4156], ["S", "4i", 0.2424, 0, 0.8893], ["S", "4i", 0.4198, 0, 0.8524], ["S", "4i", 0.4314, 0, 0.3517]], "relaxed_in": "r²SCAN", "before_relaxation": {"source": "a guess, made by putting other elements into another crystal's structure, and relaxing or resizing it with learned potentials", "space_group": "C2/m", "cell": {"a": 18.975, "b": 3.568, "c": 12.314, "beta": 123.27}, "sites": [["Rb", "4i", 0.2491, 0, 0.3293], ["Rh", "2a", 0, 0, 0], ["Rh", "2c", 0, 0, 0.5], ["Rh", "4i", 0.3399, 0, 0.1144], ["Rh", "4i", 0.4786, 0, 0.7269], ["S", "4i", 0.0656, 0, 0.8832], ["S", "4i", 0.0916, 0, 0.4173], ["S", "4i", 0.2419, 0, 0.8927], ["S", "4i", 0.4188, 0, 0.854], ["S", "4i", 0.4333, 0, 0.3527]]}}, "values": {"formation_energy_eV_per_atom": -0.749, "energy_above_hull_meV_per_atom": 0, "cohesive_energy_eV_per_atom": 4.29, "band_gap_eV": 0.36, "gap_is_direct": false, "least_direct_gap_eV": 0.74, "density_g_per_cm3": 5.28, "volume_Å3_per_atom": 19.38, "magnetic_order": "none", "dimensions_of_bonding": 3, "is_polar": false, "nearest_neighbours_Å": {"Rh–S": 2.33, "Rb–S": 3.25}, "neighbours": {"Rb": "8 S at 3.25 to 3.69 Å and 2 Rb at 3.55 Å", "Rh1 and Rh2": "6 S at 2.36 to 2.45 Å [RhS₆ octahedron, angles 82 to 98°]", "Rh3 and Rh4": "6 S at 2.33 to 2.51 Å and 1 Rh at 2.89 Å [RhS₆ octahedron, angles 82 to 101°]", "S1": "5 Rh (1 at 2.38, 2 at 2.50 and 2 at 2.51 Å)", "S2": "3 Rh (2 at 2.34 and 1 at 2.45 Å) and 3 Rb (2 at 3.46 and 1 at 3.69 Å)", "S3": "3 Rh (1 at 2.33 and 2 at 2.34 Å) and 2 Rb at 3.32 Å", "S4": "3 Rh (1 at 2.38 and 2 at 2.40 Å) and 2 Rb at 3.25 Å", "S5": "4 Rh (3 at 2.36 and 1 at 2.44 Å) and 1 Rb at 3.39 Å"}, "shortest_distances_of_other_pairs_Å": {"Rb–Rh": 3.89}, "lowest_mixture_of_other_formulas": [{"formula": "RbRh5S8", "space_group": "C2/m", "share_of_atoms": 0.778, "formation_energy_eV_per_atom": -0.705, "structure_is_from": "Alexandria"}, {"formula": "RbRhS2", "space_group": "R-3m", "share_of_atoms": 0.222, "formation_energy_eV_per_atom": -0.904, "structure_is_from": "Alexandria"}], "energy_above_that_mixture_meV_per_atom": 0}, "notes_on_the_results": {"notes": ["With a gap as narrow as this crystal's, r²SCAN can put the wrong valley lowest, as it does in Ge.", "Through their 6 S, Rh1 and Rh2 each share edges with 6 Rh, and corners with 4 Rh (Rh–S–Rh 129 to 131°). Through its 6 S, Rh3 shares a face with 1 Rh, edges with 4 Rh, and corners with 6 Rh (Rh–S–Rh 129 to 132°). Through its 6 S, Rh4 shares a face with 1 Rh, edges with 6 Rh, and corners with 2 Rh (Rh–S–Rh 132°). That count leaves out Rb.", "The relaxed crystal is itself among the listed phases, one built by analogy with a form of RbCr₃S₅.", "No moments survive from a start with parallel spins.", "The band gap is indirect, from a point near k = (0.24, 0.12, −0.58) to a point near k = (0, 0.38, 0.49). The least direct gap lies at a point near k = (0.22, 0.3, −0.57). Here k is in the reciprocal axes of the conventional cell.", "In r²SCAN, a gap as narrow as this crystal's is often half the real one, or less."]}, "run_times": {"relaxation_and_ground_state": ["The learned potential PET-MAD, first guess at the structure, which DFT may not use (18 atoms): 12 s on 4 vCPUs (AMD EPYC).", "r²SCAN single point (18 atoms, 40 k-points, spin-polarised): 26 s on 4 vCPUs (Intel Xeon).", "r²SCAN single point, 2 runs (18 atoms): 12 s (135 k-points) and 30 s (160 k-points) on 16 vCPUs (Intel Xeon).", "r²SCAN relaxation (18 atoms, 81 k-points, 6 steps): 16 s on 16 vCPUs (Intel Xeon).", "r²SCAN single point with band energies, 3 runs (18 atoms, 81 k-points): from 11 s (bands at 45 k-points) to 31 s (bands at 140 k-points) on 16 vCPUs (Intel Xeon), summing to 58 s.", "Together these used 33 vCPU-minutes."]}}